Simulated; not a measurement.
{"formula": "TbCrTeO6", "space_group": "P-31c", "property": "Bader charges", "method": {"name": "r²SCAN+U (U = 1 eV on Cr), with Bader's analysis of the density", "program": "our DFT code", "known_error": "In our tests on ten compounds of lanthanides with 4f in the core, our DFT code's charge on the lanthanide was 0.03 to 0.08 e higher than VASP's, and no other element's differed by more."}, "notes": ["A Bader charge is not an oxidation state: in a salt it's usually smaller, and in an alloy it also counts how the atoms share the space.", "Our own script averages the atoms' charges, and gives any maximum of the density on a bond between two like atoms of a non-metal or metalloid to those atoms.", "The values leave out spin–orbit coupling.", "The remaining notes are on the crystal's structure and ground state.", "Tb is calculated as trivalent, with its 4f electrons held in the core, so their moment and levels are left out. Its PAW file is pslibrary's, regenerated with an added f projector that was set by agreement with VASP.", "Tb's filled 4f level can really lie above the anions' bands, and narrow the gap greatly.", "In our tests on oxides, the gap in r²SCAN with a U missed measured ones by 0.5 eV on average, and was about as often too wide as too narrow.", "The ground state's values with spin–orbit coupling are our DFT code's without it, plus the changes that VASP finds in r²SCAN+U, since our DFT code can't add it with our PAW files that hold 4f electrons in the core.", "r²SCAN+U can choose the wrong magnetic order, or give one to a crystal that really has none."], "caution": "The crystal's structure or ground state is in some doubt; see the notes after the results.", "values": {"mean_charges_e": {"Tb": 2.33, "Cr": 1.89, "Te": 3.44, "O": -1.28}, "mean_basin_volumes_Å3": {"Tb": 14.3, "Cr": 7.7, "Te": 8.4, "O": 13.5}}, "structure": {"cell": {"a": 5.125, "c": 9.782}, "sites": [["Tb", "2b", 0, 0, 0], ["Cr", "2c", "1/3", "2/3", 0.25], ["Te", "2d", "2/3", "1/3", 0.25], ["O", "12i", 0.009, 0.3665, 0.6407]], "relaxed_in": "r²SCAN+U (U = 1 eV on Cr)", "starting_structure": "a calculated one from the Materials Project"}, "ground_state": {"method": "r²SCAN+U", "program": "our DFT code", "energy_above_hull_meV_per_atom": 0, "magnetic_order_without_4f_moments": "antiferromagnetic"}, "notes_on_the_results": {"notes": ["The remaining notes are on the crystal's structure and ground state.", "Learned potentials relaxed some other structures of this formula and put them higher, and DFT didn't calculate them, so one may still be lower."]}, "run_times": {"this_property": ["Our DFT code, r²SCAN+U single point with Bader charges (36 atoms, 128 k-points, spin-polarised): 66 s on 16 vCPUs (AMD EPYC)."]}}